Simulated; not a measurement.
{"formula": "Cu2CoSnS4", "space_group": "I-42m", "property": "Bader charges", "method": {"name": "r²SCAN, with Bader's analysis of the density", "program": "our DFT code", "known_error": "In our tests on over 100 crystals, our DFT code's and VASP's mean charges of an element differed by 0.01 e in the median, and by about 0.3 e at most, in perchlorates, where our DFT code's match a calculation with all the electrons."}, "notes": ["A Bader charge is not an oxidation state: in a salt it's usually smaller, and in an alloy it also counts how the atoms share the space.", "Our own script averages the atoms' charges, and gives any maximum of the density on a bond between two like atoms of a non-metal or metalloid to those atoms.", "The values leave out spin–orbit coupling.", "The remaining notes are on the crystal's structure and ground state.", "r²SCAN can choose the wrong magnetic order, or give one to a crystal that really has none."], "caution": "The crystal's structure or ground state is in some doubt; see the notes after the results.", "values": {"mean_charges_e": {"Cu": 0.55, "Co": 0.89, "Sn": 1.5, "S": -0.87}, "mean_basin_volumes_Å3": {"Cu": 13.6, "Co": 13.0, "Sn": 18.7, "S": 24.0}}, "structure": {"cell": {"a": 5.381, "c": 10.713}, "sites": [["Cu", "4d", 0, 0.5, 0.25], ["Co", "2a", 0, 0, 0], ["Sn", "2b", 0, 0, 0.5], ["S", "8i", 0.237, 0.237, 0.1315]], "relaxed_in": "r²SCAN", "starting_structure": "a measured one from the Crystallography Open Database"}, "ground_state": {"method": "r²SCAN", "program": "our DFT code", "energy_above_hull_meV_per_atom": 0, "magnetic_order": "antiferromagnetic"}, "notes_on_the_results": {"notes": ["The remaining notes are on the crystal's structure and ground state.", "Without a U, the gap in r²SCAN of a compound with moments on an open d shell can be several times too narrow."]}, "run_times": {"this_property": ["Our DFT code, r²SCAN single point with Bader charges (16 atoms, 128 k-points, spin-polarised): 87 s on 16 vCPUs (AMD EPYC)."]}}